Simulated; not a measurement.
{"film": "amorphous MgSiO₃", "guest": "Bi", "method": "Plane-wave PAW DFT in our DFT code, at Γ, in fixed periodic cells with one added atom of the guest. Many starts were proposed by a learned potential, and r²SCAN found every structure here, with a cutoff of 330 eV, coarse grids and a held total spin. Energies are single points at those structures, with a free spin and the program's search for lower electronic states, in r²SCAN, r²SCAN+rVV10 and PBEsol at 570 eV, and in HSE06 and DD-PBE0 at 510 eV. (The cutoffs are smooth, and the program's warnings quote their upper ends, 10% higher.) Another method may prefer another site, spin or path than r²SCAN's. DD-PBE0 is PBE0 with 1/ε∞ of exact exchange, here 0.4. A full shell with a wide gap was tested for a magnetic state only in r²SCAN. There is no spin–orbit coupling, and no thermal or zero-point term. A cell's highest filled and lowest empty Kohn–Sham levels are given where they lie at the guest, shifted for its images, which can put them outside the gap.", "cells": "The film is modelled by 5 periodic cells, with no surface, which were chosen from 8 for a low energy and a wide gap. They were quenched from the melt, with springs to keep hot anions from pairing: 5 by the learned potential NEP89, under 1 GPa, at a median of about 9 K/ps. The learned potential PET-MAD-S 1.6 then annealed each briefly and kept whichever of 210 or more local disturbances lowered it, and r²SCAN+rVV10 relaxed it to zero stress. This record uses 2 of them.", "check_against_measurements": "We found no measured energy of solution or charge level to check these against. Ten ions' bonds in silica, two silicate glasses and As₂Se₃ were a mean of 3.7% from those in X-ray absorption, and mostly too long, which missed our mark of 3%. The measured ions have compensating charges nearby, which these lack, and six are in a glass of another composition.", "known_errors": "Cells scatter by a median 0.14 eV, and in 10 trials another seed's first search moved the stablest energy by a mean of 0.15 eV (each about 6% of a typical one), and at worst by 0.65 eV. In cells four times as large, 9 energies at charge +1 moved by a mean of 0.02 eV (about 1%), 16 at +2 by 0.10 eV (2%), and 10 at higher charges by 0.25 eV (5%), and at worst by 0.53 eV. About a tenth of charged sites have a potential that is centred away from the guest, and can be further off. VASP's r²SCAN, at the same structures, differed from 21 energies of solution by a mean of 0.04 eV (1.5%). A search twice as hard found a site over 0.1 eV lower for 16 of 81 charges, and ended that much higher for 3. Real films have rarer and deeper sites, and other defects, than a few small cells do, and their density may differ.", "film_alone": {"atoms_in_a_cell": {"Mg": 22, "O": 66, "Si": 22}, "density_g_per_cm3": 2.81, "r²SCAN_permittivity_at_Γ_as_a_median_of_three_cells": {"static": 7.14, "optical": 2.53}, "gap_at_Γ_eV": {"r²SCAN": 4.49, "r²SCAN+rVV10": 4.39, "PBEsol": 3.8, "HSE06": 5.57, "DD-PBE0": 7.84}}, "definitions": "An energy of solution is that of moving one atom from its own crystal (rhombohedral Bi, relaxed in each semilocal method on a dense mesh), or from the vacuum, to the lowest site found in a cell. Any electrons go to or from the middle of that method's gap. A real contact sets another Fermi level, and each eV higher adds the charge × 1 eV, so a negative energy needn't mean that the metal dissolves. A charge is the whole cell's, and needn't be the guest's oxidation state. Its images are corrected by Kumagai and Oba's scheme. Charges from −1 to +4 were tried. A learned potential relaxed over 100 starts in a cell, in its voids and its bonds, and at each charge r²SCAN relaxed the lowest few and some others. In cell 1 r²SCAN also started from low sites found there for Au, In and Mn. In cell 2 r²SCAN also started from low sites found there for Mo and La. The guest replaces no atom, so a slow reaction with the film could end lower. A charge has values only if r²SCAN leaves no loose electron, hole or spin in the film in at least half of the cells, though the film's own bonds may take up or give a pair of electrons. A level under 0 or over the gap lies in a band. Two of the film's atoms count as bonded up to 0.33 Å over their covalent radii's sum, unless both are Si, Ge, B or P and they share two or more N, O or C neighbours. A bond is listed as broken or made only if their distance also changes by over 0.5 Å, and a metal's contacts with metals, Si or Ge aren't listed.", "stablest_charge_at_mid-gap": {"r²SCAN": "+2", "r²SCAN+rVV10": "+2", "PBEsol": "+2", "HSE06": "+2", "DD-PBE0": "+3"}, "its_mean_energy_of_solution_eV": {"from_its_crystal": {"r²SCAN": 1.88, "r²SCAN+rVV10": 1.57, "PBEsol": 1.66}, "from_the_free_atom": {"r²SCAN": -0.4, "r²SCAN+rVV10": -0.97, "PBEsol": -1.24, "HSE06": -0.77, "DD-PBE0": -1.22}}, "references'_moments_μB": {"the_free_atom": 3.0}, "mean_charge_levels_over_the_valence_edge_eV": {"r²SCAN": {"+3/+2": 1.89, "+2/+1": 2.36, "+1/0": 2.45, "0/−1": 3.19}, "r²SCAN+rVV10": {"+3/+2": 1.89, "+2/+1": 2.32, "+1/0": 2.42, "0/−1": 3.18}, "PBEsol": {"+3/+2": 1.81, "+2/+1": 2.17, "+1/0": 2.24, "0/−1": 2.82}, "HSE06": {"+3/+2": 2.73, "+2/+1": 3.27, "+1/0": 3.29, "0/−1": 3.98}, "DD-PBE0": {"+3/+2": 3.97, "+2/0": 4.59, "0/−1": 5.37}}, "methods_agree_on": {"the_stablest_charge": false, "the_sign_from_its_crystal": true, "the_sign_from_the_free_atom": true}, "by_charge": {"−1": {"mean_from_its_crystal_eV": {"r²SCAN": 3.14, "r²SCAN+rVV10": 2.91, "PBEsol": 3.18}, "mean_from_the_free_atom_eV": {"r²SCAN": 0.86, "r²SCAN+rVV10": 0.37, "PBEsol": 0.28, "HSE06": 1.4, "DD-PBE0": 1.64}, "r²SCAN_lowest_sites": {"cell 1": {"from_its_crystal_eV": 3.14, "charge_correction_in_that_eV": 0.22, "film's_bonds_changed": {"broken": {"Mg–O": 1}, "made": {"Mg–O": 1}}, "neighbours_Å": "O 2.45, O 2.52, Mg 2.78, Mg 2.99, Mg 3.23, Mg 3.24", "guest's_Bader_charge_e": -0.71, "cell's_moment_μB": 0, "highest_filled_level": {"over_the_film's_valence_edge_eV": 2.98, "share_on_the_guest": 0.5}, "atoms_within_3.6_Å_of_the_guest_xyz": "O -1.50 -0.29 -1.91; O 2.23 0.87 0.80; Mg -0.91 2.62 0.12; Mg 0.49 -0.19 -2.94; Mg -2.40 -0.40 2.11; Mg 0.57 -1.98 2.50; Mg 3.22 -0.08 -0.62; O 0.54 2.92 1.51; O 1.25 -0.18 3.11; Si 2.07 2.39 1.38; O -1.52 -2.10 2.31; Si -2.38 1.05 -2.32; O -2.10 2.38 -1.44; O 1.07 -3.26 -0.76; O 2.52 -0.22 -2.50"}, "cell 2": {"from_its_crystal_eV": 3.14, "charge_correction_in_that_eV": 0.25, "film's_bonds_changed": {"broken": {"Mg–O": 1}}, "neighbours_Å": "O 2.61, O 2.68, Mg 2.83, Mg 2.90", "guest's_Bader_charge_e": -0.62, "cell's_moment_μB": 0, "highest_filled_level": {"over_the_film's_valence_edge_eV": 3.09, "share_on_the_guest": 0.55}, "lowest_empty_level": {"over_the_film's_valence_edge_eV": 4.71, "share_on_the_guest": 0.44}, "atoms_within_3.6_Å_of_the_guest_xyz": "O 0.11 -1.14 2.35; O 0.34 0.05 -2.65; Mg 1.34 -2.48 -0.29; Mg -1.79 -1.41 1.80; O 2.51 0.05 2.04; Si 1.73 -1.21 2.52; O -1.34 1.62 2.53; O 1.87 -2.10 -2.09; Si 0.69 1.61 -3.04; O 1.99 1.98 -2.12"}}}, "0": {"mean_from_its_crystal_eV": {"r²SCAN": 2.19, "r²SCAN+rVV10": 1.93, "PBEsol": 2.26}, "mean_from_the_free_atom_eV": {"r²SCAN": -0.09, "r²SCAN+rVV10": -0.62, "PBEsol": -0.64, "HSE06": 0.21, "DD-PBE0": 0.19}, "r²SCAN_lowest_sites": {"cell 1": {"from_its_crystal_eV": 2.27, "film's_bonds_changed": {"broken": {"Mg–O": 1}, "made": {"Mg–O": 2}}, "neighbours_Å": "O 2.39, O 2.45, Mg 2.86, Mg 3.25", "guest's_Bader_charge_e": -0.0, "cell's_moment_μB": 1.0, "guest's_Hirshfeld_moment_μB": 0.61, "highest_filled_level": {"over_the_film's_valence_edge_eV": 2.18, "share_on_the_guest": 0.54}, "lowest_empty_level": {"over_the_film's_valence_edge_eV": 3.47, "share_on_the_guest": 0.52}, "atoms_within_3.6_Å_of_the_guest_xyz": "O -1.34 -0.24 -1.96; O 2.18 0.91 0.63; Mg -0.94 2.70 0.05; O 1.17 -0.18 2.96; Mg 0.56 -2.04 2.46; O 0.53 2.96 1.39; O -1.51 -2.07 2.10; Mg 0.51 -0.22 -3.32; Mg 3.32 -0.06 -0.68; Si 2.06 2.43 1.26; O 1.08 -3.18 -0.89; Si -2.30 1.06 -2.38; O -2.07 2.40 -1.51; O 2.47 -0.22 -2.54; Mg -2.68 -0.52 2.29"}, "cell 2": {"from_its_crystal_eV": 2.12, "film's_bonds_changed": {"broken": {"Mg–O": 6}, "made": {"Mg–O": 7}}, "neighbours_Å": "O 2.26, Mg 3.01", "guest's_Bader_charge_e": 0.02, "cell's_moment_μB": 1.0, "guest's_Hirshfeld_moment_μB": 0.76, "highest_filled_level": {"over_the_film's_valence_edge_eV": 2.16, "share_on_the_guest": 0.54}, "lowest_empty_level": {"over_the_film's_valence_edge_eV": 3.53, "share_on_the_guest": 0.64}, "atoms_within_3.6_Å_of_the_guest_xyz": "O 0.87 -0.56 2.01; O -0.03 1.67 -2.39; Mg -0.38 -2.96 -0.40; Mg 0.94 1.40 2.57; Si 0.03 -1.83 2.51; O -1.54 -1.70 2.28; O -0.15 -2.45 -2.26; O -1.67 -0.26 -2.89; Si 0.09 3.11 -1.64; O 0.43 -3.14 1.59; O 1.51 3.15 -0.80"}}}, "+1": {"mean_from_its_crystal_eV": {"r²SCAN": 1.99, "r²SCAN+rVV10": 1.7, "PBEsol": 1.93}, "mean_from_the_free_atom_eV": {"r²SCAN": -0.29, "r²SCAN+rVV10": -0.85, "PBEsol": -0.98, "HSE06": -0.29, "DD-PBE0": -0.45}, "r²SCAN_lowest_sites": {"cell 1": {"from_its_crystal_eV": 1.89, "charge_correction_in_that_eV": 0.22, "film's_bonds_changed": {"broken": {"Mg–O": 5}, "made": {"Mg–O": 3}}, "neighbours_Å": "O 2.29, O 2.35, O 2.48, Mg 3.33", "guest's_Bader_charge_e": 0.69, "cell's_moment_μB": 0, "highest_filled_level": {"over_the_film's_valence_edge_eV": 1.68, "share_on_the_guest": 0.54}, "lowest_empty_level": {"over_the_film's_valence_edge_eV": 3.27, "share_on_the_guest": 0.53}, "atoms_within_3.6_Å_of_the_guest_xyz": "O -1.77 -0.20 -1.44; O 1.15 -1.86 0.87; O 2.10 1.11 0.71; Mg 2.93 0.24 -0.81; Mg 0.48 -1.81 2.66; Mg 0.56 -0.05 -3.28; O -1.53 -1.97 2.24; Si -2.40 1.19 -2.06; O 0.44 3.10 1.34; O -2.01 2.50 -1.20; O 1.29 -0.06 3.18; O -1.04 -3.10 -1.17; Mg -2.56 -0.36 2.37; Si 1.99 2.62 1.34; Si 2.23 -2.79 0.12"}, "cell 2": {"from_its_crystal_eV": 2.09, "charge_correction_in_that_eV": 0.11, "film's_bonds_changed": {"broken": {"Mg–O": 9}, "made": {"Mg–O": 10}}, "neighbours_Å": "O 2.17, Mg 3.23", "guest's_Bader_charge_e": 0.74, "cell's_moment_μB": 2.0, "guest's_Hirshfeld_moment_μB": 1.35, "highest_filled_level": {"over_the_film's_valence_edge_eV": 1.41, "share_on_the_guest": 0.64}, "lowest_empty_level": {"over_the_film's_valence_edge_eV": 3.01, "share_on_the_guest": 0.55}, "atoms_within_3.6_Å_of_the_guest_xyz": "O -0.08 -0.28 2.15; O -0.88 1.72 -2.11; O -1.01 -2.21 -1.80; Si -1.10 -1.51 2.48; O 2.71 1.63 -0.55; Mg -2.04 -2.50 -0.05; O 0.57 3.17 -0.37; O -0.59 -2.82 1.59; O 2.84 -1.70 -0.20; O -2.52 -1.31 1.72; Mg -0.13 1.68 2.86; O 1.84 -1.35 -2.50; Si 1.98 2.72 0.42; O 1.66 2.27 1.93; Si -0.80 3.15 -1.30"}}}, "+2": {"mean_from_its_crystal_eV": {"r²SCAN": 1.88, "r²SCAN+rVV10": 1.57, "PBEsol": 1.66}, "mean_from_the_free_atom_eV": {"r²SCAN": -0.4, "r²SCAN+rVV10": -0.97, "PBEsol": -1.24, "HSE06": -0.77, "DD-PBE0": -1.16}, "r²SCAN_lowest_sites": {"cell 1": {"from_its_crystal_eV": 2.14, "charge_correction_in_that_eV": 0.86, "film's_bonds_changed": {"broken": {"Mg–O": 2}, "made": {"Mg–O": 3}}, "neighbours_Å": "O 2.27, O 2.28, O 2.35", "guest's_Bader_charge_e": 1.4, "cell's_moment_μB": 1.0, "guest's_Hirshfeld_moment_μB": 0.67, "highest_filled_level": {"over_the_film's_valence_edge_eV": 0.81, "share_on_the_guest": 0.58}, "lowest_empty_level": {"over_the_film's_valence_edge_eV": 2.39, "share_on_the_guest": 0.58}, "atoms_within_3.6_Å_of_the_guest_xyz": "O 0.93 -1.92 0.79; O -1.63 -0.11 -1.59; O 2.03 1.09 0.46; O 1.17 -0.06 2.97; Mg 0.34 -1.84 2.61; O 0.31 3.01 1.13; O -1.67 -1.89 2.18; Mg 3.29 0.16 -0.78; Si 1.88 2.59 1.14; Si -2.44 1.20 -2.20; Si 1.98 -2.88 0.03; O -1.27 0.81 3.16; O 2.43 -0.07 -2.63; O -1.29 -3.04 -1.40"}, "cell 2": {"from_its_crystal_eV": 1.63, "charge_correction_in_that_eV": 0.81, "film's_bonds_changed": {"broken": {"Mg–O": 18}, "made": {"Mg–O": 18}}, "neighbours_Å": "O 2.29, O 2.36, O 2.48, O 2.52", "guest's_Bader_charge_e": 1.44, "cell's_moment_μB": 1.0, "guest's_Hirshfeld_moment_μB": 0.6, "highest_filled_level": {"over_the_film's_valence_edge_eV": 1.73, "share_on_the_guest": 0.51}, "lowest_empty_level": {"over_the_film's_valence_edge_eV": 3.2, "share_on_the_guest": 0.46}, "atoms_within_3.6_Å_of_the_guest_xyz": "O -1.90 -1.26 -0.25; O 1.10 -1.34 -1.60; O 1.02 1.93 1.17; O -1.49 1.97 0.51; O 2.37 -0.60 1.32; O -1.08 0.33 -2.71; O -0.79 0.10 2.85; Si -0.21 2.93 0.95; Mg 1.31 0.75 2.73; O 1.32 2.22 -1.79; Mg -2.14 -1.34 -2.21; O 3.18 0.63 -0.93; Si 2.02 -2.52 -1.02; Si 3.48 -0.51 0.17; Mg 1.64 -2.37 2.04; Si -2.61 -2.26 0.78; Mg 0.46 -0.79 -3.45"}}}, "+3": {"mean_from_its_crystal_eV": {"r²SCAN": 2.24, "r²SCAN+rVV10": 1.88, "PBEsol": 1.74}, "mean_from_the_free_atom_eV": {"r²SCAN": -0.04, "r²SCAN+rVV10": -0.67, "PBEsol": -1.16, "HSE06": -0.71, "DD-PBE0": -1.22}, "r²SCAN_lowest_sites": {"cell 1": {"from_its_crystal_eV": 2.87, "charge_correction_in_that_eV": 2.1, "film's_bonds_changed": {"broken": {"Mg–O": 1}, "made": {"Mg–O": 3}}, "neighbours_Å": "O 2.23, O 2.28, O 2.39, O 2.45, O 2.56, O 2.71", "guest's_Bader_charge_e": 2.01, "cell's_moment_μB": 0, "lowest_empty_level": {"over_the_film's_valence_edge_eV": 2.66, "share_on_the_guest": 0.45}, "atoms_within_3.6_Å_of_the_guest_xyz": "O 2.05 0.82 -0.31; O 1.01 -2.04 0.10; O 1.21 -0.27 2.04; O -1.13 0.59 2.09; O -1.10 -0.19 -2.30; O 0.37 2.65 0.38; O -1.53 -2.09 1.45; Mg 0.49 -2.20 1.97; Si 1.97 2.35 0.40; Si 0.16 0.40 3.12; Mg -2.81 -0.71 1.94"}, "cell 2": {"from_its_crystal_eV": 1.6, "charge_correction_in_that_eV": 1.89, "film's_bonds_changed": {"broken": {"Mg–O": 18}, "made": {"Mg–O": 17}}, "neighbours_Å": "O 2.26, O 2.35, O 2.38, O 2.44, O 2.57, O 2.62, O 2.68", "guest's_Bader_charge_e": 2.09, "cell's_moment_μB": 0, "lowest_empty_level": {"over_the_film's_valence_edge_eV": 2.79, "share_on_the_guest": 0.45}, "atoms_within_3.6_Å_of_the_guest_xyz": "O -1.74 -1.44 -0.10; O -1.39 1.83 0.49; O 1.13 -1.46 -1.50; O 1.08 1.81 1.22; O -0.95 0.17 -2.38; O -0.55 -0.27 2.54; O 2.22 -0.75 1.29; O 1.31 1.95 -1.71; Si -0.16 2.82 1.04; Mg 1.44 0.59 2.76; Mg -2.02 -1.61 -2.07; O 3.28 0.48 -0.84; Si 2.01 -2.67 -0.92; Si 3.46 -0.68 0.25; Mg 0.58 -0.98 -3.37"}}}}, "charges_with_no_value": {"+4": "In r²SCAN a hole lies in the film, or in a new bond between its anions, in most or all of the cells."}, "doubts": ["Some of these results are doubtful; see the notes after them."], "notes_on_the_results": {"doubts": ["At charge 0 in cell 2, the film ends 0.08 eV lower in r²SCAN once the guest is taken out again, and that gain isn't counted.", "At charge +1 in cell 2, the film ends 0.36 eV lower in r²SCAN once the guest is taken out again, and that gain isn't counted."]}, "run_times": ["the guest's starting places, by geometry alone, 2 runs: 8 to 14 s each on 4 vCPUs (AMD EPYC 9755).", "relaxations with a learned potential, and not DFT, 24 runs (111 atoms): 7 to 41 s each on one shared H100.", "relaxations at each charge, in r²SCAN at the searches' cutoff, in our DFT code, 2 runs (111 atoms): 192 to 202 s each on one H100.", "relaxations at each charge, in r²SCAN at the searches' cutoff, in our DFT code, 12 runs (111 atoms): 162 to 1,598 s each on 4 vCPUs (AMD EPYC 9755).", "single points in r²SCAN, then r²SCAN+rVV10, then PBEsol, with the search for lower states, in our DFT code, 12 runs (110 to 111 atoms): 44 to 405 s each on 8 vCPUs (AMD EPYC, AMD EPYC 9755).", "single points in HSE06, then DD-PBE0, with the search for lower states, in our DFT code, 2 runs (110 atoms): 12 s each on one H200.", "relaxations of the film with the guest taken out, in r²SCAN at the searches' cutoff, in our DFT code, 5 runs (110 atoms): 88 to 449 s each on 4 vCPUs (AMD EPYC 9755).", "single points in r²SCAN, with the search for lower states, in our DFT code, 5 runs (110 atoms): 79 to 243 s each on 8 vCPUs (AMD EPYC 9755).", "single points in HSE06, then DD-PBE0, with the search for lower states, in our DFT code, 10 runs (111 atoms): 15 to 44 s each on one H100.", "the free atom in r²SCAN, in our DFT code (1 atoms): 50 s on 8 vCPUs (AMD EPYC).", "the free atom in r²SCAN+rVV10, in our DFT code (1 atoms): 84 s on 8 vCPUs (AMD EPYC).", "the free atom in PBEsol, in our DFT code (1 atoms): 26 s on 8 vCPUs (AMD EPYC).", "the free atom in HSE06, in our DFT code (1 atoms): 40 s on 8 vCPUs (AMD EPYC).", "the free atom in DD-PBE0, in our DFT code (1 atoms): 40 s on 8 vCPUs (AMD EPYC 9755).", "the guest's own crystal, relaxed in r²SCAN, in our DFT code (2 atoms): 26 s on 8 vCPUs (AMD EPYC).", "the guest's own crystal, relaxed in r²SCAN+rVV10, in our DFT code (2 atoms): 35 s on 8 vCPUs (AMD EPYC).", "the guest's own crystal, relaxed in PBEsol, in our DFT code (2 atoms): 16 s on 8 vCPUs (AMD EPYC)."]}